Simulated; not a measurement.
{"formula": "AgBSe2", "space_group": "C2/c", "property": "Seebeck coefficient against doping and temperature", "of": {"carriers": "holes"}, "method": {"name": "Boltzmann equation at a constant relaxation time, on HSE06's bands with spin–orbit coupling, as our own script fitted them to its levels and r²SCAN's", "program": "The DFT code and BoltzTraP2 26.3.1", "known_error": "In our only tests with gaps over 1 eV in r²SCAN, on three oxides and TiCoSb, whose gaps reach 2.2 eV, it fell short of all 14 measured coefficients, typically by a third."}, "notes": ["Each mass is that of one parabolic band with as many holes and the same conductivity or Seebeck coefficient.", "The values without an axis are for grains of all orientations side by side. In so low a symmetry the axes are the conductivity's principal ones, which are found anew at each doping and temperature.", "While one sign of carrier conducts, the coefficient depends on how the relaxation time changes with energy, and not on its length. The second set of values has scattering in proportion to the density of states, which in doped crystals missed measurements by more, nearly always falling short, and sometimes had the wrong sign.", "The highest power factor is sought among the dopings of 10¹⁷ to 10²¹ per cm³ that give the coefficient the carriers' own sign, and leave the Fermi level within 0.5 eV of the gap.", "Doping only moves the Fermi level in the static crystal's bands, which is crude at 10²¹ per cm³. Phonon drag and polarons are left out, and whether the crystal can be so doped or so heated isn't calculated.", "The remaining notes are on the crystal's structure and ground state.", "r²SCAN+rVV10 puts Cu's and Ag's filled d levels too high, so such a compound's gap is typically 0.6 to 1.1 eV too narrow, and can close."], "caution": "The crystal's structure or ground state is in some doubt; see the notes after the results.", "values": {"net_doping_per_cm3": [1e+18, 1e+19, 1e+20, 1e+21], "seebeck_coefficient_microvolt_per_K": {"300 K": [520, 325, 150, 34], "600 K": [617, 419, 228, 67], "900 K": [667, 469, 273, 98]}, "seebeck_coefficient_with_scattering_by_density_of_states_microvolt_per_K": {"300 K": [462, 268, 100, 26], "600 K": [562, 365, 180, 43], "900 K": [617, 419, 227, 58]}, "seebeck_coefficient_by_axis_microvolt_per_K": {"best conducting": {"300 K": [518, 322, 147, 32], "600 K": [613, 415, 224, 63], "900 K": [662, 463, 268, 92]}, "second": {"300 K": [522, 326, 152, 35], "600 K": [620, 422, 231, 70], "900 K": [671, 473, 278, 104]}, "third": {"300 K": [526, 330, 157, 35], "600 K": [626, 429, 237, 69], "900 K": [676, 478, 282, 106]}}, "conductivity_over_relaxation_time_1e18_per_ohm_m_s": {"300 K": [0.048, 0.48, 4.7, 41], "600 K": [0.046, 0.46, 4.5, 40], "900 K": [0.043, 0.43, 4.3, 37]}, "conductivity_over_relaxation_time_by_axis_1e18_per_ohm_m_s": {"best conducting": {"300 K": [0.079, 0.79, 7.7, 64], "600 K": [0.074, 0.74, 7.2, 61], "900 K": [0.068, 0.68, 6.7, 56]}, "second": {"300 K": [0.046, 0.46, 4.6, 42], "600 K": [0.045, 0.45, 4.5, 41], "900 K": [0.044, 0.44, 4.3, 39]}, "third": {"300 K": [0.018, 0.18, 1.8, 19], "600 K": [0.018, 0.18, 1.9, 18], "900 K": [0.018, 0.18, 1.8, 17]}}, "undoped_seebeck_coefficient_microvolt_per_K": {"900 K": 86}, "undoped_seebeck_coefficient_with_scattering_by_density_of_states_microvolt_per_K": {"900 K": 353}, "undoped_seebeck_coefficient_by_axis_microvolt_per_K": {"best conducting": {"900 K": 222}, "second": {"900 K": 124}, "third": {"900 K": -305}}, "undoped_conductivity_over_relaxation_time_1e18_per_ohm_m_s": {"900 K": 8.3e-05}, "undoped_conductivity_over_relaxation_time_by_axis_1e18_per_ohm_m_s": {"best conducting": {"900 K": 0.00011}, "second": {"900 K": 8.7e-05}, "third": {"900 K": 4.8e-05}}, "undoped_carriers_of_each_sign_per_cm3": {"900 K": 1000000000000000.0}, "fermi_level_below_the_valence_band_top_eV": {"300 K": [-0.09, -0.03, 0.05, 0.26], "600 K": [-0.24, -0.12, 0.02, 0.26], "900 K": [-0.41, -0.23, -0.04, 0.24]}, "conductivity_mass_in_electron_masses": {"300 K": [0.59, 0.59, 0.6, 0.68], "600 K": [0.61, 0.62, 0.62, 0.71], "900 K": [0.65, 0.65, 0.66, 0.75]}, "seebeck_mass_in_electron_masses": {"300 K": [1.2, 1.2, 1.3, 1.1], "600 K": [1.3, 1.3, 1.3, 1.1], "900 K": [1.3, 1.3, 1.3, 1.2]}, "highest_power_factor_over_relaxation_time_1e10_W_per_m_K2_s": {"300 K": 11, "600 K": 28, "900 K": 43}, "doping_at_that_power_factor_per_cm3": {"300 K": 2e+20, "600 K": 3e+20, "900 K": 4e+20}, "seebeck_coefficient_at_that_power_factor_microvolt_per_K": {"300 K": 110, "600 K": 150, "900 K": 160}, "gap_of_these_bands_eV": 1.91}, "structure": {"cell": {"a": 8.264, "b": 8.425, "c": 5.49, "beta": 124.55}, "sites": [["Ag", "4e", 0, 0.0447, 0.25], ["B", "4e", 0, 0.492, 0.25], ["Se", "8f", 0.16, 0.3693, 0.6454]], "relaxed_in": "r²SCAN+rVV10", "starting_structure": "a calculated one from the Alexandria database"}, "ground_state": {"method": "r²SCAN+rVV10", "program": "dft", "energy_above_hull_meV_per_atom": 86, "magnetic_order": "none"}, "notes_on_the_results": {"notes": ["The bands are r²SCAN's, corrected by a fit to HSE06's own levels at 41 k-points. Near the edges the fit misses a point that is left out of it by about 3 meV, on average.", "The bands have a gap of 1.91 eV, against a gap of 1.40 eV in r²SCAN with spin–orbit coupling.", "Within 0.3 eV of their top, the valence bands have maxima at a point near k = (0.5, 0, 0.13) (2 valleys). Here k is in the reciprocal axes of the conventional cell. Valleys with a barrier of under 15 meV between them count as one. Where two bands cross, the interpolation can make the crossing look like a valley.", "The sums count the calculated bands' states within 1.2 eV of the band edges, with BoltzTraP2's limit on the Fermi function's argument (fd._FD_XMAX) set to 60. For the second set, our script finds the mean squared velocity at each energy in bins of 0.005 meV, on up to eight randomly shifted k-meshes.", "BoltzTraP2 interpolated the bands from 600 k-points that symmetry leaves distinct, and misses further points near the edges by about 1 meV. As a check, the sums were repeated with those further points in the interpolation, with other random shifts. That changes the given tables of Seebeck coefficients and conductivities by 1% or less, with a coefficient's size taken as at least 86 μV/K and at most 500.", "The undoped values hang on the gap, and the coefficient above all on the assumption that electrons and holes have the same relaxation time. At 900 K they hold only for a perfect crystal, since a real one's defects can outnumber so few carriers. At 300 and 600 K so few carriers cross the gap that they aren't given.", "The remaining notes are on the crystal's structure and ground state.", "The crystal's relaxation moved far from the starting structure.", "Another structure of this formula, one built by analogy with a form of CuBSe₂, in space group I-42d, lies 41 meV per atom below the crystal."]}, "run_times": {"this_property": ["r²SCAN single point, 2 runs (8 atoms): 7 s (60 k-points) and 13 s (252 k-points) on 4 vCPUs (AMD EPYC).", "r²SCAN single point with band energies, 3 runs (8 atoms, 60 k-points): from 6 s (bands at 10 k-points) to 18 s (bands at 131 k-points) on 4 vCPUs (AMD EPYC), summing to 35 s.", "r²SCAN+SOC single point with band energies, 9 runs (8 atoms, 60 k-points): from 6 s (bands at 10 k-points) to 35 s (bands at 130 k-points) on 16 vCPUs (Intel Xeon), summing to 2.8 min.", "Gaussian-process model of a hybrid's correction to the bands, 3 runs: 1 s each on 4 vCPUs (AMD EPYC), summing to 3 s.", "HSE06+SOC single point with band energies, 2 runs (8 atoms, 3×3×3 k-mesh, light settings): 79 s (bands at 13 k-points) and 91 s (bands at 18 k-points) on 16 vCPUs (Intel Xeon).", "BoltzTraP2, band interpolation and Boltzmann transport, 2 runs (8 atoms, 5 bands): 16 s (640 irreducible k-points) and 18 s (600 irreducible k-points) on 4 vCPUs (AMD EPYC).", "BoltzTraP2, band interpolation and search for valleys (8 atoms, 5 bands, 600 irreducible k-points): 6 s on 4 vCPUs (AMD EPYC).", "Together these used 96 vCPU-minutes."]}}